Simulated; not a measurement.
{"formula": "HfZrNi2Cu2Al2", "space_group": "P-4m2", "property": "plasma frequency and Fermi velocity", "method": {"name": "r²SCAN", "program": "The DFT code and BoltzTraP2 26.3.1", "known_error": "In our tests on 28 metals, its plasma frequencies missed the measured ones by 13% in the median and were mostly too high, most of all in the magnets Fe and FeSn, at 1.7 and 2.6 times the measured."}, "notes": ["BoltzTraP2 interpolated the bands from 168 irreducible k-points. The sums over the Fermi surface are at 300 K, without spin–orbit coupling. The plasma frequency is Drude's, unscreened. All electrons are taken to have one mean free path λ, which isn't calculated. Correlations that make electrons heavier are left out."], "values": {"plasma_frequency_eV": 3.6, "rms_fermi_velocity_1e5_m_per_s": 4.29, "resistivity_times_mean_free_path_1e-16_ohm_m2": 16.8, "lowest_plasma_frequency_eV": 3.6, "highest_plasma_frequency_eV": 3.62, "resistivity_times_mean_free_path_along_best_axis_1e-16_ohm_m2": 16.7, "resistivity_times_mean_free_path_along_worst_axis_1e-16_ohm_m2": 16.9}, "structure": {"cell": {"a": 4.324, "c": 6.124}, "sites": [["Hf", "1a", 0, 0, 0], ["Zr", "1c", 0.5, 0.5, 0.5], ["Ni", "2g", 0, 0.5, 0.2465], ["Cu", "2g", 0, 0.5, 0.7545], ["Al", "1b", 0.5, 0.5, 0], ["Al", "1d", 0, 0, 0.5]], "relaxed_in": "r²SCAN", "starting_structure": "a calculated one from the Open Quantum Materials Database"}, "ground_state": {"method": "r²SCAN", "program": "dft", "energy_above_hull_meV_per_atom": 18, "magnetic_order": "none"}, "notes_on_the_results": {"notes": ["The plasma frequency is 3.60 eV in the ab plane and 3.62 along c, with a root mean square of 3.60. On their own k-mesh, these sums have 0.39 states per eV and atom at the Fermi level.", "The resistivity times λ is 16.7 × 10⁻¹⁶ Ω m² in the ab plane and 16.9 along c, with a harmonic mean of 16.8."]}, "run_times": {"this_property": ["r²SCAN single point with band energies, 2 runs (8 atoms, 392 k-points): 16 s (bands at 75 k-points) and 22 s (bands at 168 k-points) on 4 vCPUs (AMD EPYC).", "r²SCAN single point with band energies (8 atoms, 392 k-points, bands at 320 k-points): 20 s on 16 vCPUs (AMD EPYC).", "BoltzTraP2, band interpolation and Boltzmann transport, 2 runs (8 atoms, 6 bands): 4 s (75 irreducible k-points) and 4 s (168 irreducible k-points) on 4 vCPUs (AMD EPYC).", "Together these used 8.4 vCPU-minutes."]}}